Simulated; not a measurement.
{"formula": "MnTeO4", "space_group": "P2/c", "property": "magnetic ordering temperature, exchange couplings and magnons", "method": {"name": "r²SCAN linear response, with a classical Monte Carlo", "program": "The DFT code and UppASD 6.0.2", "known_error": "On insulators it came within a fifth of the measured ordering temperature for 10 of 16 in our first test, but within a quarter for only 3 of 11 in a second, where it gave 0.5 to 5 times the measured one."}, "notes": ["The spins are turned slightly, with all the electrons free to relax, and the energy is mapped on E = −Σ J e·e over pairs of unit vectors, so a positive J favours parallel spins.", "The response is on a k-mesh of 720 points, with 132 empty bands and a smearing of 0.1 eV.", "The response leaves out the U with which the crystal was relaxed.", "The Curie–Weiss temperature is much rougher than an ordering temperature, and can have the wrong sign where couplings compete.", "The values leave out spin–orbit coupling.", "The remaining notes are on the crystal's structure and ground state.", "In our tests on oxides of divalent Mn or Ni, the gap in r²SCAN with a U was mostly too narrow, by up to 1.8 eV.", "r²SCAN+U can choose the wrong magnetic order, or give one to a crystal that really has none."], "caution": "Some of these results are doubtful; see the notes after them.", "structure": {"cell": {"a": 4.849, "b": 5.718, "c": 5.123, "beta": 93.62}, "sites": [["Mn", "2e", 0, 0.1578, 0.25], ["Te", "2f", 0.5, 0.6615, 0.25], ["O", "4g", 0.2449, 0.1283, 0.602], ["O", "4g", 0.2881, 0.3974, 0.0619]], "relaxed_in": "r²SCAN+U (U = 1.7 eV on Mn)", "starting_structure": "a calculated one from the Open Quantum Materials Database"}, "values": {"neel_temperature_K": null}, "ground_state": {"method": "r²SCAN+U", "program": "dft", "energy_above_hull_meV_per_atom": 24, "magnetic_order": "antiferromagnetic"}, "notes_on_the_results": {"notes": ["Since this calculation closes the gap, none of the figures below is given as a value.", "In this calculation it is a metal, although the ground state has a gap, so what follows are a metal's couplings and may be far from the insulator's. Its spins are Mn 4.94 μB, with what they induce around them.", "The chief couplings in meV, each with the first atom's number of such neighbours and how their spins lie: Mn–Mn −14.1 (2 at 3.13 Å, opposed), −1.5 (2 at 4.68 Å, opposed), −1.6 (2 at 4.85 Å, parallel), −4.2 (2 at 5.64 Å, opposed), −1.7 (2 at 5.72 Å, parallel), −2.3 (2 at 6.83 Å, parallel). They are chosen by strength, number and nearness, and the strongest left out is Mn–Mn −2.1 (2 at 6.85 Å, opposed).", "All of one atom's couplings add up to: Mn +34.3 meV. In such a sum each counts as positive where it favours this order. The model fades them out between 7 and 14 Å, and each sum is of the faded ones, though the chief couplings are given whole. In the model, parallel spins lie 48 meV per spin above this order, with the structure held.", "In the model this order is stable against every small turn, so no spiral, canting or other order lies lower.", "In a classical Monte Carlo (UppASD) it orders at 73 K, against 133 K in mean field. The Curie–Weiss temperature is −239 K.", "Magnons, by UppASD's linear spin-wave theory without anisotropy: their band is 15 meV wide, and long waves travel at 7.4 km/s in the fastest direction and 3.5 in the slowest. The higher magnons would be broadened by the electrons' spin flips."]}, "run_times": {"this_property": ["r²SCAN single point (12 atoms, 108 k-points, spin-polarised, light settings): 20 s on 4 vCPUs (AMD EPYC).", "r²SCAN single point with exchange couplings (12 atoms, 720 k-points, spin-polarised): 34 min on 16 vCPUs (AMD EPYC).", "UppASD, classical Heisenberg Monte Carlo temperature scan with the model's ground state and spin waves (2 spins and 162 couplings per cell, supercells of some thousands of spins): 31 s on 16 vCPUs (AMD EPYC).", "Together these used 9.2 vCPU-hours."]}}